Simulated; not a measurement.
{"formula": "Mn4Al11", "space_group": "P-1", "property": "surface energy and work function", "of": {"face": "(0 1 0)", "terminations": ["Mn, with Al at 0.34 Å beneath it as cut", "Al, with Al at 0.20 Å and Al at 0.90 Å beneath it as cut"]}, "method": {"name": "r²SCAN on a slab", "program": "dft"}, "notes": ["The cut breaks 31.8 Al–Al (2.62 to 3.16 Å) and 22.7 Mn–Al (2.42 to 2.75 Å) bonds per nm², for the two new faces together.", "The slab's two sides differ, so its energy and stress are their means, and any pair of numbers is in the order of the terminations.", "The slab is bare and stoichiometric. A learned potential (PET-OMat) chose its cut and starting positions, from which r²SCAN relaxed it, with its middle held.", "The remaining notes are on the crystal's structure and ground state.", "r²SCAN can give a metal moments that are too large, or that the real one lacks, and can choose the wrong order."], "caution": "Some of these results are doubtful; see the notes after them.", "structure": {"cell": {"a": 5.006, "b": 5.099, "c": 8.804, "alpha": 74.71, "beta": 87.98, "gamma": 79.9}, "sites": [["Mn", "2i", 0.3235, 0.8636, 0.5968], ["Mn", "2i", 0.3372, 0.6108, 0.1287], ["Al", "1a", 0, 0, 0], ["Al", "2i", 0.0659, 0.8442, 0.3179], ["Al", "2i", 0.154, 0.541, 0.8735], ["Al", "2i", 0.1602, 0.3003, 0.3778], ["Al", "2i", 0.4142, 0.3419, 0.6314], ["Al", "2i", 0.4764, 0.1054, 0.1274]], "relaxed_in": "r²SCAN", "starting_structure": "a measured one from the Crystallography Open Database", "slab": {"atoms": 45, "thickness_A": 14.5, "surface_cell": {"a": 5.01, "b": 8.8, "gamma": 92.0}}}, "values": {"mean_surface_energy_J_per_m2": null, "work_function_eV": null}, "ground_state": {"method": "r²SCAN", "program": "dft", "energy_above_hull_meV_per_atom": 9, "magnetic_order": "ferrimagnetic"}, "notes_on_the_results": {"notes": ["The slab, or the cell that it's set against, may not have kept the crystal's state of spins and orbitals. So its figures are unreliable, and none is given as a value."], "on_the_method": {"known_error": "None applies, since it gives no value."}}, "run_times": {"this_property": ["The learned potential PET-OMat, first guess at the structure, which DFT may not use (15 atoms): 10 s on 4 vCPUs (Intel Xeon).", "The learned potential PET-OMat, screening and relaxations of candidate slabs, 4 runs (at most 96 atoms): from 58 s (1 face) to 8.1 min (15 faces) on 16 vCPUs, summing to 13 min.", "r²SCAN relaxation in a fixed cell, 6 runs (spin-polarised, cell with vacuum): from 16 min (45 atoms, 40 k-points, 6 steps) to 48 min (90 atoms, 20 k-points, 10 steps) on 16 vCPUs, summing to 3.2 h.", "r²SCAN single point, 9 runs (spin-polarised): from 1.9 min (15 atoms, 1,078 k-points) to 22 min (45 atoms, 77 k-points, cell with vacuum) on 16 vCPUs, summing to 69 min.", "r²SCAN single point, 2 runs (90 atoms, 42 k-points, spin-polarised, cell with vacuum): 6.8 to 8.0 min each on 32 vCPUs (AMD EPYC).", "Together these used 81 vCPU-hours.", "These runs were for 6 cuts of its faces together."]}}